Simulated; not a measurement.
{"formula": "RbMnThSe3", "space_group": "Cmcm", "property": "band gap", "method": {"name": "HSE06, without phonons or spin–orbit coupling", "program": "dft", "known_error": "In our tests HSE06 and r²SCAN disagreed on which magnets are half-metals, as on Co₂MnSi and Co₂FeSi, and we have no test of one spin's gap against measurement."}, "notes": ["HSE06 exaggerates a metal's splitting of the spins, and can make a half-metal of one that really has no such gap, or no moments.", "The calculation keeps the crystal's symmetry, so it could miss a gap that needs orbitals or charges to order, or atoms to pair.", "The remaining notes are on the crystal's structure and ground state.", "Without a U, r²SCAN+rVV10 can turn an insulating sulfide or selenide with moments into a metal, as r²SCAN did GaV₄S₈ in our tests, though most such metals had no gap in HSE06 either.", "r²SCAN+rVV10 can give a metal moments that are too large, or that the real one lacks, and can choose the wrong order."], "caution": "The crystal's structure or ground state is in some doubt; see the notes after the results.", "structure": {"cell": {"a": 4.255, "b": 14.92, "c": 11.062}, "sites": [["Rb", "4c", 0, 0.2593, 0.25], ["Mn", "4c", 0, 0.5349, 0.25], ["Th", "4a", 0, 0, 0], ["Se", "4c", 0, 0.9389, 0.25], ["Se", "8f", 0, 0.3714, 0.5621]], "relaxed_in": "r²SCAN+rVV10", "starting_structure": "a calculated one from the Open Quantum Materials Database"}, "values": {"band_gap_eV": 0.0, "gap_of_one_spin_eV": 2.75}, "ground_state": {"method": "r²SCAN+rVV10", "program": "dft", "energy_above_hull_meV_per_atom": 62, "band_gap_eV": 0.0, "band_gap_with_spin_orbit_eV": 0.0, "magnetic_order": "ferromagnetic", "kind_of_order_is_decided_in_this_method": false}, "notes_on_the_results": {"notes": ["The valence and conduction bands overlap, by at least 0.52 eV.", "It is a half-metal in HSE06: the majority spin has a gap of 2.75 eV, with the Fermi level about 2.5 eV above the gap's lower edge.", "In r²SCAN+rVV10 it is a half-metal too.", "The remaining notes are on the crystal's structure and ground state.", "The magnetic order is undecided, since the lowest states are too close to rank with confidence."]}, "run_times": {"this_property": ["HSE06 single point with band energies (12 atoms, 81 k-points, bands at 10 k-points, spin-polarised): 2.3 min on 16 vCPUs (Intel Xeon).", "HSE06 single point with band energies (12 atoms, 81 k-points, bands at 10 k-points, spin-polarised): 90 s on 32 vCPUs (Intel Xeon).", "PBEsol+U single point, 2 runs (12 atoms, 10 k-points, spin-polarised): 7 to 11 s each on 4 vCPUs (Intel Xeon).", "PBEsol+U search for the lowest filling of the orbitals (12 atoms, 10 k-points, spin-polarised, light settings): 15 s on 4 vCPUs (Intel Xeon).", "Together these used 86 vCPU-minutes."]}}